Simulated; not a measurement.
{"formula": "Zn2Sn3O8", "space_group": "C2/m", "property": "band gap", "method": {"name": "HSE06, without phonons or spin–orbit coupling, but for the values that name the coupling", "program": "dft", "known_error": "In our tests on 31 oxides and halides of Zn, Cd, Ga, In, Ge, Sn or Sb, HSE06's gap was nearly always narrower than the measured one, by 0.55 eV on average."}, "notes": ["The change that spin–orbit coupling makes to the gap is from HSE06 made self-consistent with it."], "structure": {"cell": {"a": 9.862, "b": 6.132, "c": 5.394, "beta": 99.88}, "sites": [["Zn", "4i", 0.3022, 0, 0.9284], ["Sn", "2a", 0, 0, 0], ["Sn", "4h", 0, 0.2563, 0.5], ["O", "4i", 0.1047, 0, 0.3614], ["O", "4i", 0.393, 0, 0.6316], ["O", "8j", 0.124, 0.2289, 0.8607]], "relaxed_in": "r²SCAN", "starting_structure": "a calculated one from the Alexandria database"}, "values": {"band_gap_eV": 3.28, "gap_type": "direct", "valence_top_at": "Γ", "conduction_bottom_at": "Γ", "least_direct_gap_eV": 3.28, "band_gap_with_spin_orbit_eV": 3.28, "least_direct_gap_with_spin_orbit_eV": 3.28}, "ground_state": {"method": "r²SCAN", "program": "dft", "energy_above_hull_meV_per_atom": 107, "band_gap_eV": 2.11, "band_gap_with_spin_orbit_eV": 2.12, "magnetic_order": "none"}, "notes_on_the_results": {"notes": ["The remaining notes are on the crystal's structure and ground state.", "Another structure of this formula, one from the Materials Project in space group P6_3mc, lies 23 meV per atom below the crystal."]}, "run_times": {"this_property": ["HSE06 single point with band energies (13 atoms, 75 k-points, bands at 5 k-points): 24 s on 16 vCPUs (AMD EPYC).", "HSE06 single point (13 atoms, 3×3×3 k-mesh): 11 s on 16 vCPUs (AMD EPYC).", "HSE06+SOC single point (13 atoms, 3×3×3 k-mesh): 55 s on 16 vCPUs (AMD EPYC).", "Together these used 24 vCPU-minutes."]}}